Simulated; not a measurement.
{"formula": "TlLa2ScO6", "space_group": "P2_1/c", "property": "refractive index and optical absorption", "method": {"name": "r²SCAN by independent particles, moved to HSE06's gap, without excitons, local fields, phonons or spin–orbit coupling", "program": "dft", "known_error": "In our tests on 54 crystals with direct gaps over 1.2 eV, it missed the refractive index measured below the gap by 3% on average, while Abbe numbers were about a quarter too high, and absorption near the edge was often only half the measured."}, "notes": ["If p, d or f levels of Tl form a band edge, spin–orbit coupling mixes them, which can brighten a weak or forbidden transition, though not one that parity forbids, and can shrink the spread between polarisations. r²SCAN misplaces the f levels of La, so the transitions from or to them are unreliable.", "Coordinates of k are in the reciprocal axes of the conventional cell.", "The remaining notes are on the crystal's structure and ground state.", "The gap in r²SCAN is typically 20 to 30% too narrow, by our tests."], "values": {"refractive_index_at_long_wavelengths": 2.11, "electronic_permittivity": 4.46, "refractive_index_at_589_nm": 2.16, "refractive_index_at_589_nm_by_polarisation": {"perpendicular to the ab plane": 2.13, "along b": 2.18, "along a": 2.18}, "birefringence_at_long_wavelengths": 0.041, "birefringence_at_589_nm": 0.044, "abbe_number": 30, "onset_of_direct_absorption_at_1_per_μm_eV": 4.73, "onset_above_band_gap_eV": 0.52, "onset_of_direct_absorption_at_10_per_μm_eV": 4.89, "direct_absorption_at_589_nm_per_μm": 0, "efficiency_of_an_ideal_solar_cell_0.5_μm_thick_by_direct_absorption_percent": 0.0}, "structure": {"cell": {"a": 5.742, "b": 5.98, "c": 10.079, "beta": 124.62}, "sites": [["Tl", "2a", 0, 0, 0], ["La", "4e", 0.2327, 0.0548, 0.7482], ["Sc", "2d", 0.5, 0, 0.5], ["O", "4e", 0.1467, 0.1876, 0.4423], ["O", "4e", 0.2483, 0.7077, 0.4342], ["O", "4e", 0.3783, 0.0493, 0.261]], "relaxed_in": "r²SCAN", "starting_structure": "a calculated one from the Alexandria database"}, "ground_state": {"method": "r²SCAN", "program": "dft", "energy_above_hull_meV_per_atom": 26, "magnetic_order": "none"}, "notes_on_the_results": {"notes": ["Every transition is moved up by 1.07 eV, which makes the least direct gap 4.67 eV, as in HSE06. The band gap in HSE06 is 4.21 eV, and without phonons nothing is absorbed between the two.", "The transition across r²SCAN's least direct gap, at a point near k = (0.37, 0.37, −0.32), is weak: its Kane energy 2|p|²/m is 0.05 eV, as a mean over polarisations. The first transition at that point whose mean Kane energy is 1 eV or more lies 0.75 eV higher.", "Some polarisation reaches 1 per μm at 4.70 eV, and at 4.82 eV all of them do, a spread of 0.12 eV. The first polarisation lies along b and the last along a, 90° apart.", "Up to 12 eV, the mean ε₂, smoothed by 0.1 eV, has peaks of 3.7 at 5.2 eV, 6.4 at 7.7 eV and 5.4 at 9.7 eV.", "The onsets share the error of HSE06's gap. In our tests on crystals other than halides to which it gave 4 to 6 eV, HSE06 missed 14 measured band gaps by 0.4 eV on average, nearly always too narrow, and 28 edges of absorption by as much, either way."]}, "run_times": {"this_property": ["HSE06 single point with band energies (20 atoms, 24 k-points, bands at 7 k-points): 36 s on 16 vCPUs (Intel Xeon).", "r²SCAN single point with independent-particle optics (20 atoms, 60 k-points, 201 bands, k·p interpolation between the k-points): 4.4 min on 4 vCPUs (Intel Xeon).", "r²SCAN single point with independent-particle optics (20 atoms, 60 k-points, 1 k-point for the optics, 93 empty bands): 50 s on 4 vCPUs (Intel Xeon).", "Together these used 31 vCPU-minutes."]}}